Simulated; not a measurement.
{"step": "ZrHCp2Cl* + H* → ZrCp2Cl* + H2*", "abbreviations": {"Cp": "cyclopentadienyl, C5H5"}, "face": "D0₂₃-ZrAl₃(110)", "about": "Part of a network of reactions for the thermal atomic layer deposition of ZrAl3 on itself. The slab was cut from the crystal at rev-vdW-DF2's lattice (a = 4.007, c = 17.296 Å), and is 8.6 Å thick, with its lowest 57% of atoms held and Al outermost. In rev-vdW-DF2 it had the lowest surface energy of 26 endings of 5 low-index faces that aren't polar, each in its smallest cell, at chemical potentials midway between those of the film's equilibria with its two neighbouring solids. In rev-vdW-DF2's tests of this slab with Cl, CO and an adatom, a finer k-mesh than the energies' moved an energy of adsorption by up to 0.03 eV (1.9%), a wider cell (where the site was the same) by 0.01 eV (0.7%), and more held layers by 0.05 eV (3.6%), where the percentages are of those energies' mean size. The film is taken to be this form of the crystal, though it may grow in another, or be amorphous.", "method": "Plane-wave PAW DFT in our DFT code. rev-vdW-DF2 made the structures and vibrations, from starts that learned potentials proposed, and r²SCAN+rVV10, optB88-vdW and RPBE are single points on those structures. optB88-vdW is close kin to rev-vdW-DF2, so their agreement shows little, and RPBE has no dispersion, so it binds large fragments too weakly. A star marks what is adsorbed. Each fragment is alone in its cell on a clean face, where a film that grows is crowded and rough. Energies are electronic, with no zero-point energy unless they say so. The slab is Al110Zr30, with its lowest 80 atoms held, in a cell of 2.45 nm² by 27.5 Å, with a dipole correction. Its k-mesh is 2×2 shifted for structures and 2×2 shifted for energies, which are extrapolated from a Gaussian smearing of 0.2 eV. Each energy had a search for lower electronic states. rev-vdW-DF2's also tested for a magnet, and the other methods have spin only where it found one. Wavenumbers are with the slab held still, so by the reduced mass the stretch of a bond to one of its atoms is too low, by up to about half where that atom is much the lighter. Reactants and products are each at their lowest found, and apart, from runs that aren't among those timed here. For a metal complex that any cycle doses, a whole silane, H2, O2, O3 and N2O, that is only among the forms in which it lands from the gas. Atoms count as bonded within 1.22 times the sum of their covalent radii plus 0.1 Å, and hollows of different stacking aren't told apart.", "search": "The learned potential PET-MAD began 18 scans and 40 guesses with the bonds half made, and refined the lowest, which it also tried at 24 other places. Another learned potential climbed from 32 copies of the lowest tops. DFT tried 3 of the lowest paths, and a lower one may exist. Moves between sites and conformers are taken to be faster than the step. One calculator jumped between all these structures, which is the likely cause of any warning on its trajectory's energy.", "known_errors": ["Against 15 barriers of small molecules on Ru, Rh, Ir and NiAl, derived from measurements (three are those of functionals that match molecular beams, one of them RPBE), the mean absolute error was 0.41 eV (46% of the mean size) in rev-vdW-DF2, 0.50 (55%) in r²SCAN+rVV10, 0.35 (39%) in optB88-vdW and 0.16 (18%) in RPBE. On average rev-vdW-DF2 put the 7 from the gas 0.56 eV (77%) too low, the 5 splittings on the surface 0.29 eV (31%) too low and the 3 recombinations 0.28 eV (22%) too high. In rev-vdW-DF2, 29 differences between them of over 0.2 eV (0.87 on average) were 58% off, and 86% had the right sign. So rev-vdW-DF2 missed our pass mark (0.2 eV and 25%, with differences under 50% off and 85% right in sign). RPBE met it. Trends between faces are barely tested. No measured case had a halogen, a precursor or a large ligand, or was on Mo or a silicide.", "In all 26 whole reactions that were checked against tabulated enthalpies (of metal halides, carbonyls and RuO₄), all four methods put the way from the gaseous precursor to the film too far uphill, by a mean 1.6 to 1.9 eV a molecule (47% to 57% of the mean size). Their spread doesn't show this error, and how it's shared among the steps is unknown.", "A random 162 steps were searched again on PET-MAD alone, about three times as hard and from another seed. In rev-vdW-DF2 its top was over 0.1 eV lower (about 14% of a typical barrier) in 24, and that much higher in 11. Only 10 of the lower ones were converged saddles that lead to the products, and those were at most 0.5 eV lower.", "As a test of the program alone, VASP made r²SCAN+rVV10 single points on the same structures for 1099 steps of smaller fragments without spin. Its barriers differed from our DFT code's by a mean 0.004 eV (0.6% of their mean size), and by at most 0.03."], "outcome": "The top is a saddle that was converged on DFT's forces, with a negative curvature along its mode. DFT relaxations from its two sides gave the structures before and after it. Those could stop at 0.05 eV/Å, so either may be a shelf and no true minimum.", "top_above_the_reactants_eV": {"rev-vdW-DF2": 1.15, "r²SCAN+rVV10": 1.26, "optB88-vdW": 1.17, "RPBE": 1.19, "range": "0.11 eV, 9% of their mean size (0.11 eV without RPBE)"}, "reaction_energy_eV": {"rev-vdW-DF2": 0.71, "r²SCAN+rVV10": 0.83, "optB88-vdW": 0.7, "RPBE": 0.59, "range": "0.24 eV, 34% of their mean size (0.13 eV without RPBE)", "signs": "agree"}, "rates": {"about": "By transition-state theory, at kT/h over the highest in free energy of the top and the two sides, with no tunnelling, diffusion or count of equivalent paths. Where two fragments meet, a constant is per site, and is to be multiplied by both coverages. The adsorbate's atoms vibrate harmonically on a rigid slab, with imaginary modes and those under 50 cm⁻¹ raised to that, which understates the entropy of what is loosely bound.", "°C": [200, 300, 400], "forward": {"rev-vdW-DF2_zero_point_change_to_the_top_eV": -0.08, "rev-vdW-DF2_prefactor_over_the_top_at_300_°C_per_s": "6.8e+12", "log10_rate_constant_per_s": {"rev-vdW-DF2": [1.4, 3.4, 4.9], "r²SCAN+rVV10": [0.2, 2.5, 4.1], "optB88-vdW": [1.1, 3.2, 4.7], "RPBE": [0.9, 3.1, 4.6], "range": [1.2, 0.9, 0.8], "range_without_RPBE": [1.2, 0.9, 0.8]}}, "backward": {"rev-vdW-DF2_zero_point_change_to_the_top_eV": 0.0, "rev-vdW-DF2_prefactor_over_the_top_at_300_°C_per_s": "6.4e+09", "log10_rate_constant_per_s": {"rev-vdW-DF2": [5.3, 5.9, 6.4], "r²SCAN+rVV10": [5.5, 6.1, 6.5], "optB88-vdW": [5.0, 5.7, 6.2], "RPBE": [3.6, 4.5, 5.2], "range": [1.9, 1.6, 1.3], "range_without_RPBE": [0.5, 0.4, 0.3]}}}, "in_rev-vdW-DF2": {"apart": {"ZrHCp2Cl*": "Zr to 2 Al; Cl to 1 Al; H to 1 Al", "H*": "H to 2 Al", "ZrCp2Cl*": "Zr to 1 Al; Cl to 1 Al", "H2*": "no bond to the slab"}, "along_the_path": {"before": {"eV_against_the_top_on_the_structures_mesh": -0.9, "parting_Zr1–H23_Å": 1.89, "forming_H23–H24_Å": 2.77, "bonded": "Zr to 2 Al; Cl to 1 Al; H to 1 Al (×2)"}, "top": {"eV_against_the_top_on_the_structures_mesh": 0.0, "parting_Zr1–H23_Å": 2.31, "forming_H23–H24_Å": 0.94, "bonded": "Zr to 1 Al; Cl to 1 Al; H to 1 Al"}, "after": {"eV_against_the_top_on_the_structures_mesh": -0.44, "parting_Zr1–H23_Å": 4.83, "forming_H23–H24_Å": 0.75, "bonded": "Zr to 1 Al; Cl to 1 Al"}}, "at_the_top": {"bonds_to_the_slab_Å": {"Zr1–Al(s)": [2.98], "Cl22–Al(s)": [2.39], "H24–Al(s)": [1.9]}, "own_bonds_Å": {"Zr1–C2": 2.51, "Zr1–C4": 2.49, "C2–C4": 1.42, "Zr1–C6": 2.5, "C4–C6": 1.42, "Zr1–C8": 2.5, "C6–C8": 1.42, "Zr1–C10": 2.52, "C2–C10": 1.42, "C8–C10": 1.42, "Zr1–C12": 2.5, "Zr1–C14": 2.5, "C12–C14": 1.42, "Zr1–C16": 2.52, "C14–C16": 1.42, "Zr1–C18": 2.51, "C16–C18": 1.42, "Zr1–C20": 2.49, "C12–C20": 1.42, "C18–C20": 1.42, "Zr1–Cl22": 2.59, "Zr1–H23": 2.31}, "bader_charge_e": -0.59, "bader_charges_e": {"Zr1": 1.7, "C2": -0.14, "C4": -0.16, "C6": -0.15, "C8": -0.17, "C10": -0.13, "C12": -0.15, "C14": -0.17, "C16": -0.13, "C18": -0.15, "C20": -0.16, "Cl22": -0.81}, "work_function_eV": {"clean": 4.21, "with_it": 3.76}, "largest_move_of_a_slab_atom_Å": 0.17, "wavenumbers_cm-1": "526i 31 39 44 60 68 72 76 130 131 152 183 233 262 267 296 326 327 347 473 594 600 601 607 720 775 783 789 797 803 808 826 829 830 834 859 882 888 893 926 979 999 1003 1004 1006 1046 1048 1049 1057 1119 1120 1243 1245 1350 1352 1360 1365 1418 1419 1425 1425 1530 3095 3096 3107 3107 3132 3137 3142 3144 3152 3155", "structure_Å": "Zr1 0.00 0.00 3.05; C2 -0.54 -1.54 4.95; H3 -0.41 -1.20 5.98; C4 0.46 -2.18 4.16; H5 1.48 -2.41 4.47; C6 -0.12 -2.49 2.90; H7 0.38 -3.01 2.07; C8 -1.46 -2.03 2.91; H9 -2.16 -2.08 2.08; C10 -1.72 -1.45 4.18; H11 -2.65 -1.00 4.50; C12 2.16 1.25 2.92; H13 2.86 1.03 2.12; C14 1.13 2.23 2.88; H15 0.87 2.85 2.03; C16 0.47 2.22 4.14; H17 -0.37 2.85 4.42; C18 1.07 1.23 4.95; H19 0.80 0.99 5.97; C20 2.12 0.63 4.19; H21 2.79 -0.16 4.54; Cl22 -2.18 1.30 2.53; H23 1.74 -1.05 1.94; H24 2.54 -1.54 1.90; Al(s) 0.61 -0.36 0.16; Al(s) -1.87 1.15 0.17; Al(s) 3.03 -1.84 0.09"}}, "notes": ["Whatever has over nine atoms other than H is in a wider cell than the rest. Each energy is taken against its own cell's clean slab."], "run_times": ["a search for a fragment's poses with the learned potential PET-MAD (163 atoms): 1,819 s on 16 vCPUs (Intel Xeon).", "a search for a step's saddles with the learned potential PET-MAD (164 atoms): 3,579 s on 16 vCPUs (AMD EPYC).", "rev-vdW-DF2 search for a saddle and its ends in our DFT code, with the learned potential PET-MAD choosing the steps, 2 runs (164 atoms): 1,920 to 2,312 s each on 16 vCPUs (AMD EPYC, Intel Xeon).", "rev-vdW-DF2 relaxation of a slab in our DFT code (140 atoms): 65 s on 16 vCPUs (AMD EPYC).", "rev-vdW-DF2 single point on a slab in our DFT code, with a search for lower electronic states, 3 runs (140 to 164 atoms): 54 to 662 s each on 16 vCPUs (AMD EPYC, Intel Xeon).", "r²SCAN+rVV10 single point on a slab in our DFT code, with a search for lower electronic states, 2 runs (140 to 164 atoms): 155 to 318 s each on 16 vCPUs (AMD EPYC, Intel Xeon).", "optB88-vdW single point on a slab in our DFT code, with a search for lower electronic states, 2 runs (140 to 164 atoms): 74 to 87 s each on 16 vCPUs (AMD EPYC, Intel Xeon).", "RPBE single point on a slab in our DFT code, with a search for lower electronic states, 2 runs (140 to 164 atoms): 33 to 55 s each on 16 vCPUs (AMD EPYC).", "searches for saddles and their ends with a learned potential, and not DFT (164 atoms): 20 s on one shared H100.", "rev-vdW-DF2 force constants of an adsorbate by finite differences in our DFT code, 4 runs (164 atoms): 1,229 to 4,053 s each on 16 vCPUs (AMD EPYC, Intel Xeon)."]}